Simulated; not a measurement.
{"formula": "MoS2", "space_group": "P6_3/mmc", "property": "point defect", "of": {"defect": "H on S's site"}, "method": {"name": "DD-RSH-CAM supercell at one k-point, with the atoms relaxed from where r²SCAN+rVV10 left them after a search in PBEsol, and corrected for its size, with r²SCAN+rVV10's changes of energy in a larger supercell of 114 atoms", "program": "VASP 6.6.1, with our DFT code for the band gap and the permittivities, and pydefect 0.10.1 for the correction", "known_error": "This sort of defect wasn't checked systematically, but donors' levels deeper than 0.1 eV were 0.4 eV from measured ones on average, and anion vacancies' 0.2 eV; those tests had no larger supercell and no relaxation in the hybrid. This method failed a later check on impurities of many sorts, though it would have passed without the cases in Ge. It missed 6 of 24 measured levels, and we allowed at most a fifth. With each missed one put at a band edge, it was off by 19% of the gap on average, and a guess of mid-gap by 28%. That leaves out 82 more, which it hadn't settled or hadn't been run for. Of the 17 in hosts other than Ge it missed 3, and was off by 14%, against that guess's 25%."}, "notes": ["Charges from +1 to −3 were calculated, in a supercell of 54 atoms whose images lie 9.5 Å apart. There, at one mean-value k-point, away from Γ, VASP relaxed 16 defect structures with PBEsol, and then, with r²SCAN+rVV10, the best at each charge that the defect held. A relaxation stops, often at its first step in the second functional, once it is predicted to gain under 4 meV more in the first or 8 meV in the second, and that gain is counted. One that runs out of steps may have up to 50 meV left. The size correction (after Kumagai and Oba) uses a static permittivity of 5.8 to 14.8 by axis.", "Each charge's spin was chosen at a k-point that splits degenerate levels, and in PBEsol unless another came close there, so a higher one may be the true one. Only the nearest neighbours are listed, so longer bonds may be left out."], "caution": "Some of these results are doubtful; see the notes after them.", "values": {"host_band_gap_eV": 1.47, "stable_charges": null, "transition_levels": [{"charges": "+1/0", "above_valence_band_eV": null, "below_conduction_band_eV": null}, {"charges": "0/-1", "above_valence_band_eV": null, "below_conduction_band_eV": null}]}, "structure": {"cell": {"a": 3.173, "c": 12.435}, "sites": [["Mo", "2c", "1/3", "2/3", 0.25], ["S", "4f", "1/3", "2/3", 0.6249]], "relaxed_in": "r²SCAN+rVV10", "starting_structure": "a measured one from the Crystallography Open Database"}, "ground_state": {"method": "r²SCAN+rVV10", "program": "our DFT code", "energy_above_hull_meV_per_atom": 0, "magnetic_order": "none"}, "notes_on_the_results": {"notes": ["VASP then relaxed the perfect cell and five of the defect's structures in DD-RSH-CAM, on the same lattice but without dispersion forces. The perfect cell's atoms moved by up to 0.02 Å, which gained 0.23 eV, and the defect's structures were given the same moves beforehand. The valence-band top is the perfect cell's highest level, moved by r²SCAN's step from its k-point to the true top. The gap of 1.47 eV is DD-RSH-CAM's by our DFT code on r²SCAN's structure, less the 0.01 eV by which relaxing narrowed it at the cell's k-point. DD-RSH-CAM's share of exact exchange falls from 100% at short range to 8% at long range, which is the inverse of the crystal's electronic permittivity, and is half way between at 0.3 Å. Where a band edge is made of d levels whose shell isn't full, DD-RSH-CAM's gap can be far too wide: by 1 to 3 eV in the monoxides from MnO to NiO (Liu et al., 2020, J. Phys.: Condens. Matter 32, 015502). In our tests it is 0.7 eV too wide in TiO₂, whose shell is empty, and in LiCoO₂, whose cobalt has no moment, it is 6.5 eV where HSE06 gives 4.2.", "A carrier is widely spread in the hybrid. In so small a cell its exchange with itself and the size correction then make its level too deep, so that isn't settled.", "A charge of −2 isn't counted, since its last carriers are probably the band's own, which only so small a cell holds near the defect.", "With r²SCAN+rVV10, VASP also relaxed the states that are stable or nearly so in a larger supercell, of 114 atoms whose images lie 13.8 Å apart, and corrected them likewise. That changed their energies by −0.10 eV at +1, −0.06 eV at 0 and −0.11 eV at −1. DD-RSH-CAM wasn't run in that cell, and its energies at those charges are given the same changes.", "As the Fermi level rises through the gap, the defect's charge seems to go from +1 to 0, then −1, then −2. (+1/0) isn't settled, and came out 0.12 eV above the valence-band top and 1.35 eV below the conduction-band bottom. (0/−1) isn't settled, and came out 0.71 eV above the valence-band top and 0.76 eV below the conduction-band bottom. (−1/−2) isn't settled, and came out 1.22 eV above the valence-band top and 0.25 eV below the conduction-band bottom.", "Counting from the valence-band top, the study from r²SCAN+rVV10's energies, in HSE06's gap of 1.5 eV, has (+1/0) at 0.28 eV; (0/−1) at 0.84 eV. That puts (+1/0) 1.19 eV and (0/−1) 0.64 eV below HSE06's conduction-band bottom.", "At a charge of +1, it has 3 Mo at 2.06 Å, where S had 3 Mo at 2.39 Å, and lies 0.5 Å off the site. At a charge of 0, with one unpaired electron and 75% of the atoms' spin on two Mo, it has 3 Mo at 2.05 to 2.08 Å, where S had 3 Mo at 2.39 Å, and lies 0.5 Å off the site. At a charge of −1, with two unpaired electrons and 82% of the atoms' spin on three Mo, it has 3 Mo at 2.00 to 2.17 Å, where S had 3 Mo at 2.39 Å, and lies 0.6 Å off the site. At a charge of −2, with one unpaired electron and 45% of the atoms' spin on three Mo, it has 3 Mo at 1.99 to 2.13 Å, where S had 3 Mo at 2.39 Å, and lies 0.6 Å off the site.", "At a charge of −3 the run of a structure that isn't among the stable ones in r²SCAN didn't finish soundly, and is left out.", "The defect's own relaxation in DD-RSH-CAM gained 0.00 eV at +1, 0.00 eV at 0, 0.01 eV at −1 and 0.07 eV at −2. At a charge of −2 a carrier has a wide orbital, which in so small a cell gains up to 0.16 eV too much by exchange with itself, so it may be bound that much less.", "The following capture's numbers are only for information, and aren't settled, since its level isn't. At a charge of 0 the defect can capture an electron from the conduction-band bottom, which frees 0.76 eV. The atoms then move, by 1.1 amu^½ Å in mass-weighted distance, and give 0.09 eV to phonons, so the emission peaks at 0.68 eV. By the forces that set off that motion, the phonons' mean energy is 60 meV, and so the Huang–Rhys factor is 1.5. That makes the band 0.17 eV wide at half its height in the cold, and 0.19 eV at 300 K. The two states' parabolas cross 1.3 eV up, which is the classical barrier to capture without light. Any error in DD-RSH-CAM's gap passes into these energies.", "At a charge of −2 the host's own atoms have taken moments in the hybrid, which the runs without spin lack. That can make it far too stable, so these levels and energies can't be trusted. That near the conduction-band bottom, and at so high a charge, (−1/−2) may not lie in the gap at all, given the error of the correction for the cell's size.", "This defect has settled charges or levels only in r²SCAN+rVV10, so no other functional confirms them.", "The remaining notes are on the crystal's structure and ground state.", "At its size, the gap in r²SCAN+rVV10 is typically 20 to 40% too narrow, by our tests, and can be under half the real one."]}, "run_times": {"this_property": ["Our DFT code, r²SCAN DFPT permittivity and Born charges with their ground state (6 atoms, 243 k-points, further k-points of its own for the field's response): 32 s on 4 vCPUs (Intel Xeon).", "Our DFT code, RPA@r²SCAN dielectric matrix at one q-point with its ground state (6 atoms, 9 k-points, 973 empty bands, 150 eV screening cutoff): 5 s on 16 vCPUs (AMD EPYC).", "Our DFT code, DD-RSH-CAM single point (6 atoms, 243 k-points): 16 s on 16 vCPUs (AMD EPYC).", "Our DFT code, DD-RSH-CAM's screened stand-in single point with band energies (6 atoms, 243 k-points, bands at 4 k-points): 43 s on 16 vCPUs (AMD EPYC).", "Our DFT code, r²SCAN single point, 2 runs (6 atoms): 4 s (98 k-points) and 9 s (432 k-points) on 4 vCPUs (Intel Xeon).", "Our DFT code, r²SCAN single point with band energies, 4 runs (6 atoms): from 7 s (98 k-points, bands at 8 k-points) to 11 s (98 k-points, bands at 79 k-points) on 4 vCPUs (Intel Xeon), summing to 34 s.", "Our DFT code, HSE06 single point with band energies (6 atoms, 243 k-points, bands at 4 k-points): 47 s on 16 vCPUs (Intel Xeon).", "Our DFT code, r²SCAN DFPT Γ-point phonons, permittivity and Born charges with their ground state (6 atoms, 243 k-points, further k-points of its own for the field's response): 12 s on 16 vCPUs (Intel Xeon).", "pydefect, finite-size charge corrections, 25 runs: 2 to 4 s each on 4 vCPUs (AMD EPYC), summing to 71 s.", "Its runs, timed or not, include those on the perfect crystal, and the semilocal search for the defect's structures."]}}